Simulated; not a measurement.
{"series": "The coherent twin boundary on (1 0 -1 2) in hcp crystals", "what_changes": "the crystal", "about": "These values are gathered from the members' own records, and the series may have further members that aren't given here. A pair of members is compared in the methods that have both. The methods disagree on it if two put it in opposite orders, each by more than any stated margin, and it's otherwise too close to tell if one is within that margin. Signs are counted likewise. A percentage is null where the mean size is within the margin. Agreement between methods doesn't show that they're right.", "quantities": [{"quantity": "the fault's energy, in mJ/m²", "methods_and_checks": [{"for": ["Be", "Mg", "Sc", "Ti", "Zn", "Y", "Ru", "Cd", "Hf", "Re", "Os"], "about": "r²SCAN relaxed a member in our DFT code, with plane waves and PAW, and any other functional is a single point on that structure, scaled to its own volume but for HSE06 and TASK. Boundaries of this sort haven't been checked against measurements."}, {"for": ["Co"], "about": "Boundaries of this sort haven't been checked against measurements."}], "members": [{"member": "Be", "r2SCAN": 718.0, "PBEsol": 703.0, "RPBE": 663.0, "LDA": 743.0}, {"member": "Mg", "r2SCAN": 146.0, "PBEsol": 129.0, "RPBE": 120.0, "LDA": 133.0}, {"member": "Sc", "r2SCAN": 148.0, "PBEsol": 172.0, "RPBE": 164.0, "LDA": 169.0}, {"member": "Ti", "r2SCAN": 377.0, "PBEsol": 337.0, "RPBE": 331.0, "LDA": 322.0}, {"member": "Co"}, {"member": "Zn", "r2SCAN": 197.0, "PBEsol": 163.0, "RPBE": 149.0, "LDA": 182.0, "r2SCAN in VASP": 191.0}, {"member": "Y", "r2SCAN": 117.0, "PBEsol": 129.0, "RPBE": 134.0, "LDA": 120.0}, {"member": "Ru", "r2SCAN": 981.0, "PBEsol": 1028.0, "RPBE": 887.0, "LDA": 1066.0}, {"member": "Cd", "r2SCAN": 83.2, "PBEsol": 52.2, "RPBE": 15.9, "LDA": 63.5}, {"member": "Hf", "r2SCAN": 455.0, "PBEsol": 408.0, "RPBE": 402.0, "LDA": 395.0}, {"member": "Re", "r2SCAN": 677.0, "PBEsol": 715.0, "RPBE": 649.0, "LDA": 726.0}, {"member": "Os", "r2SCAN": 1318.0, "PBEsol": 1343.0, "RPBE": 1199.0, "LDA": 1372.0}]}]}